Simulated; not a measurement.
{"formula": "K2Na3TlO4", "space_group": "Pnnm", "property": "spin–orbit splittings at the band edges", "method": {"name": "r²SCAN with spin–orbit coupling", "program": "dft", "known_error": "In our tests on 11 semiconductors with no atom heavier than tellurium, r²SCAN's split-off energies were typically 5% under the measured ones (in Carrier and Wei, arXiv:cond-mat/0403409), while its gaps are usually too narrow, and its spin splittings have had only one test against measurement (Sakano et al., arXiv:1205.3005)."}, "notes": ["The bands, and so the gap, were made self-consistent with spin–orbit coupling, with no atom moved.", "The crystal has an inversion, which with time reversal keeps every level twofold, so no band's spins are split.", "The remaining notes are on the crystal's structure and ground state.", "A real form can lie above another if it is made at high pressure or temperature. DFT can also misrank two forms, as r²SCAN puts rutile above anatase, and hcp Co above bcc.", "The gap in r²SCAN is typically 20 to 30% too narrow, by our tests."], "caution": "The crystal's structure or ground state is in some doubt; see the notes after the results.", "structure": {"cell": {"a": 9.221, "b": 9.551, "c": 7.678}, "sites": [["K", "4e", 0, 0, 0.2462], ["K", "4g", 0.2625, 0.2503, 0], ["Na", "4g", 0.2598, 0.9148, 0], ["Na", "8h", 0.0162, 0.3484, 0.2507], ["Tl", "4g", 0.227, 0.6197, 0], ["O", "4g", 0.0477, 0.7775, 0], ["O", "4g", 0.4393, 0.7224, 0], ["O", "8h", 0.1982, 0.5151, 0.2455]], "relaxed_in": "r²SCAN", "starting_structure": "a calculated one from the Materials Project"}, "values": {"r²SCAN_gap_without_the_coupling_eV": 1.83, "r²SCAN_gap_with_the_coupling_eV": 1.83, "valence_top_at": "Γ", "conduction_bottom_at": "Γ", "valence_spin_splitting_meV": 0, "valence_spin_splitting_coefficient_α_eV_Å": 0, "conduction_spin_splitting_meV": 0, "conduction_spin_splitting_coefficient_α_eV_Å": 0}, "ground_state": {"method": "r²SCAN", "program": "dft", "energy_above_hull_meV_per_atom": 6, "magnetic_order": "none"}, "notes_on_the_results": {"notes": ["Without the coupling, neither edge is a threefold level that lies clear of the other bands, so no split-off energy is given.", "The remaining notes are on the crystal's structure and ground state.", "The crystal lies 6 meV per atom above another structure of this formula, one from our own calculations in space group P2_1/m."]}, "run_times": {"this_property": ["r²SCAN+SOC single point with band energies (40 atoms, 3×3×3 k-mesh, with a search for the band edges over many further k-points): 28 s on 16 vCPUs (AMD EPYC)."]}}